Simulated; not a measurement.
{"formula": "Mg2FeNbO6", "space_group": "R3", "property": "magnetocrystalline anisotropy and orbital moments", "method": {"name": "r²SCAN with spin–orbit coupling, in the projected form, by second variation", "program": "dft", "known_error": "On insulators with first-row d³ or high-spin d⁵ ions in our tests, it missed the measured anisotropy by up to 0.35 meV per magnetic atom. On eight of those in the DFT code, second variation missed by up to 0.13 meV, which was half of that crystal's measured value, and gave the wrong sign for one with a tiny anisotropy. r²SCAN has no unique form for spins that can tilt. On 60 random magnets with small cells, in the DFT code but with older PAW data and coarser k-meshes, the spin–orbit part in its multicollinear form, which we trust less, differed from the projected form's by a median of 21%, and had the other sign for 6. In the projected form, second variation came within 10% of self-consistent runs for 56 of the 58 of those that had both."}, "notes": ["The anisotropy is for 0 K, and includes the dipolar energy. We haven't tested the orbital moments against measurements.", "An element's sites are numbered as they come in the structure.", "The remaining notes are on the crystal's structure and ground state.", "In our tests on oxides, the gap in r²SCAN with a U missed measured ones by 0.5 eV on average, and was about as often too wide as too narrow.", "r²SCAN+U can choose the wrong magnetic order, or give one to a crystal that really has none."], "caution": "Some of these results are doubtful; see the notes after them.", "values": {"anisotropy_constant_MJ_per_m3": -0.12, "anisotropy_energy_meV_per_magnetic_atom": -0.079, "easy_plane_at_right_angles_to": "c", "direction_is_clear_of_the_known_error": false, "orbital_moments_μB": {"spins along c": {"Fe": 0.015}, "spins along a": {"Fe": 0.015}}}, "structure": {"cell": {"a": 5.14, "c": 13.893}, "sites": [["Mg", "3a", 0, 0, 0], ["Mg", "3a", 0, 0, 0.4965], ["Fe", "3a", 0, 0, 0.7126], ["Nb", "3a", 0, 0, 0.2086], ["O", "9b", 0.0366, 0.3481, 0.2705], ["O", "9b", 0.0411, 0.6827, 0.7724]], "relaxed_in": "r²SCAN+U (U = 2.5 eV on Fe)", "starting_structure": "a calculated one from the Alexandria database"}, "ground_state": {"method": "r²SCAN+U", "program": "dft", "energy_above_hull_meV_per_atom": 33, "magnetic_order": "antiferromagnetic"}, "notes_on_the_results": {"notes": ["In the calculated order, spins are parallel out to 5.14 Å, and opposed in all of the Fe–Fe pairs at 5.50 Å and in all at 7.53 Å. The real crystal's pattern can be another.", "Spin–orbit coupling is added to the collinear state by second variation. In r²SCAN the spin moments within atomic spheres are Fe ±3.84, O1 ±0.04, O2 ±0.15 μB. This calculation leaves out the U, so its moments and gap differ from the ground state's. Without spin–orbit coupling, and on a rough k-mesh, the gap is about 2.2 eV.", "The spins come out lying in the plane at right angles to c. Along c they cost 0.079 meV per magnetic atom more, so K = −0.120 MJ/m³. In our tests on insulators semilocal functionals have missed by as much as this K, so which direction is easiest is in some doubt.", "In meV per magnetic atom, the energy along a less that along c is made of +0.005 from spin–orbit coupling in second variation and −0.084 from the dipolar fields between the atoms (without a sample's shape). Half the change in each element's spin–orbit energy is Mg −0.001, Fe −0.006, Nb −0.002, O +0.013. That splits what two elements cause together equally between them, and would add up to the first part if second order were exact.", "Orbital moments are means over a site's atoms, projected on orthogonalised (Löwdin) atomic orbitals, in second variation, and positive where parallel to the atom's spin.", "The dipolar part is summed over the spin density of the run without spin–orbit coupling. It leaves out each atom's field on itself, taking an atom to be all the points that lie nearest to it. With touching spheres as the atoms, it would be −0.078 meV per magnetic atom, in place of −0.084.", "In its projected form, r²SCAN sees the spin density only along the direction that is being tested, so a tilt of the spins away from that direction has no exchange field.", "The finest k-mesh has 392 points, with a smearing of 0.05 eV. The directions are compared by their free energies at that smearing. The PAW data and the cutoff, of 594 eV, are the defaults of the DFT code."]}, "run_times": {"this_property": ["r²SCAN single point (20 atoms, 49 k-points, spin-polarised): 29 s on 4 vCPUs (Intel Xeon).", "NumPy and SciPy, dipolar sum over the spin density: 20 s on 4 vCPUs (Intel Xeon).", "r²SCAN single point with force-theorem magnetic anisotropy, continued from the converged state, 2 runs (20 atoms, 49 k-points, spin-polarised): 93 s and 6.1 min (392-point k-mesh for the non-self-consistent bands) on 4 vCPUs (Intel Xeon).", "Together these used 34 vCPU-minutes."]}}